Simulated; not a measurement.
{"formula": "RbSmO2", "space_group": "R-3m", "property": "point defect", "of": {"defect": "Sm on Rb's site"}, "method": {"name": "HSE06 supercell at one k-point, with the atoms held where r²SCAN left them after a search in PBEsol, and corrected for its size, with the 4f electrons of Sm held in the core, as many as Sm³⁺ has", "program": "VASP 6.6.1, with our DFT code for the band gap and the permittivities, and pydefect 0.10.1 for the correction", "known_error": "This sort of defect wasn't checked systematically, but donors' levels deeper than 0.1 eV were 0.3 eV from measured ones on average, and anion vacancies' 0.5 eV; any level at which the 4f shell of Sm gains or loses an electron is missing, and so is any charge that needs one."}, "notes": ["Charges from +2 to 0 were calculated, in a supercell of 48 atoms whose images lie 9.9 Å apart. There, at one mean-value k-point, away from Γ, VASP relaxed eleven defect structures with PBEsol, and then, with r²SCAN, the best at each charge that the defect held. A relaxation stops, often at its first step in the second functional, once it is predicted to gain under 4 meV more in the first or 8 meV in the second, and that gain is counted. One that runs out of steps may have up to 50 meV left. The size correction (after Kumagai and Oba) uses a static permittivity of 10.3 to 19.0 by axis.", "Only the nearest neighbours are listed, so longer bonds may be left out.", "The remaining notes are on the crystal's structure and ground state.", "Sm is calculated as trivalent, with its 4f electrons held in the core, so their moment and levels are left out. Its PAW file is pslibrary's, regenerated with an added f projector that was set by agreement with VASP.", "Sm's empty 4f level may really lie below the conduction band, and narrow the gap.", "The gap in r²SCAN is usually too narrow, unless a real 4f level lies inside it."], "caution": "Some of these results are doubtful; see the notes after them.", "structure": {"cell": {"a": 3.582, "c": 19.619}, "sites": [["Rb", "3a", 0, 0, 0], ["Sm", "3b", 0, 0, 0.5], ["O", "6c", 0, 0, 0.2267]], "relaxed_in": "r²SCAN", "starting_structure": "a measured one from the Crystallography Open Database"}, "values": {"host_band_gap_eV": 4.93, "stable_charges": null, "transition_levels": [{"charges": "+2/+1", "above_valence_band_eV": null, "below_conduction_band_eV": null}, {"charges": "+1/0", "above_valence_band_eV": null, "below_conduction_band_eV": null}]}, "ground_state": {"method": "r²SCAN", "program": "our DFT code", "energy_above_hull_meV_per_atom": 0, "magnetic_order_without_4f_moments": "none"}, "notes_on_the_results": {"notes": ["VASP then ran HSE06 on three of the defect's structures and on the perfect cell, with the atoms held. Those are the states that were stable in r²SCAN or might become so, and the hybrid hasn't tested any other charge. The valence-band top is the perfect cell's highest level, moved by r²SCAN's step from its k-point to the true top, and the gap of 4.9 eV is HSE06's by our DFT code. The 4f electrons of Sm are held in the core, so any band edge, level or trapping that they would bring is left out.", "As the Fermi level rises through the gap, the defect's charge seems to go from +2 to +1, then 0. (+2/+1) isn't settled: at a charge of +1, the study in r²SCAN, with self-interaction taken out, traps its electron, and the hybrid binds it less than that study does, and by under 0.6 eV if at all, on a structure from that study. (+1/0) isn't settled: at a charge of +1, the study in r²SCAN, with self-interaction taken out, traps its electron, and the hybrid binds it less than that study does, and by under 0.6 eV if at all, on a structure from that study. It isn't known whether the defect can turn negative.", "Counting from the valence-band top, the study from r²SCAN's energies, in the same gap, has (+2/+1) at 4.21 eV; (+1/0) not settled. That study's energy at a charge of +1 isn't plain r²SCAN's, whose self-interaction tends to spread a carrier. The trapped electron's energy is taken from its orbital, as calculated in the same structure without that carrier.", "At a charge of +2, it has 6 O at 2.45 to 2.54 Å and 6 Rb at 3.68 to 3.73 Å, where Rb had 6 O at 2.94 Å and 6 Rb at 3.58 Å.", "With self-interaction taken out, the study in r²SCAN traps an electron 0.72 eV from the conduction-band bottom, at a charge of +1. Methods can differ by half an eV or more on such a carrier, even on one structure.", "These further numbers aren't settled. A state at a charge of +1 isn't counted, since a carrier is bound less than in r²SCAN with its self-interaction taken out. If it is counted, then by HSE06's own states, at +2 and +1, (+2/+1) lies 0.33 eV below the conduction-band bottom.", "HSE06 often makes so wide a gap too narrow, by a few tenths of an eV or, in the widest, by over 2 eV, so levels may lie further from one edge or both than is given, and one just inside the true gap may be missed.", "Another form of this crystal is 1 meV per atom lower, so this one may be unstable to a distortion that this supercell can't hold."]}, "run_times": {"this_property": ["Our DFT code, r²SCAN single point (4 atoms, 196 k-points): 5 s on 4 vCPUs (Intel Xeon).", "Our DFT code, HSE06 single point with band energies (4 atoms, 81 k-points, bands at 3 k-points): 22 s on 16 vCPUs (Intel Xeon).", "Our DFT code, r²SCAN single point with band energies (4 atoms, 256 k-points, bands at 4 k-points): 4 s on 4 vCPUs (Intel Xeon).", "Our DFT code, r²SCAN DFPT Γ-point phonons, permittivity and Born charges with their ground state (4 atoms, 196 k-points, 256-point k-mesh for the field's response in a reduced basis, 672-point k-mesh for the sum of the electric susceptibility): 3.6 min on 4 vCPUs (Intel Xeon).", "pydefect, finite-size charge corrections, 14 runs: 2 to 3 s each on 4 vCPUs (Intel Xeon), summing to 32 s.", "Its runs, timed or not, include those on the perfect crystal, and the semilocal search for the defect's structures."]}}